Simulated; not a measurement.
{"formula": "Sr3Ce2HfN6", "space_group": "C2/m", "property": "electric field gradients and quadrupole couplings", "method": {"name": "r²SCAN", "program": "dft", "known_error": "In our tests on 74 crystals, 83 quadrupole couplings of various elements lay typically 10% from the measured ones, and within 25% four times in five, though small ones can be far off."}, "notes": ["The gradients are for atoms at rest. Vzz is the tensor's principal value of largest size. A coupling is the size of eQVzz/h, for the isotope's tabulated quadrupole moment Q (Stone, IAEA, INDC(NDS)-0833, 2021). A site's number counts its element's sites in the structure's order.", "Spin–orbit coupling is left out, which can move the gradients at and beside Ce and Hf. In our tests it moved some heavy elements' by next to nothing, and Bi's in Bi₂Se₃ by over half.", "The remaining notes are on the crystal's structure and ground state.", "The gap in r²SCAN is typically 20 to 30% too narrow, by our tests."], "structure": {"cell": {"a": 6.126, "b": 10.614, "c": 6.29, "beta": 108.91}, "sites": [["Sr", "2a", 0, 0, 0], ["Sr", "4g", 0, 0.3363, 0], ["Ce", "4h", 0, 0.1669, 0.5], ["Hf", "2d", 0, 0.5, 0.5], ["N", "4i", 0.2512, 0, 0.7035], ["N", "8j", 0.2262, 0.3418, 0.704]], "relaxed_in": "r²SCAN", "starting_structure": "a calculated one from the Alexandria database"}, "values": {"sites": {"Sr1": {"Vzz_1e21_V_per_m2": -9.26, "asymmetry": 0.3, "isotope": "87Sr", "quadrupole_coupling_size_MHz": 68.3, "highest_NQR_line_MHz": 11.3}, "Sr2": {"Vzz_1e21_V_per_m2": -8.4, "asymmetry": 0.07, "isotope": "87Sr", "quadrupole_coupling_size_MHz": 61.9, "highest_NQR_line_MHz": 10.3}, "Ce": {"Vzz_1e21_V_per_m2": 19.3, "asymmetry": 0.01}, "Hf": {"Vzz_1e21_V_per_m2": 7.43, "asymmetry": 0.05, "isotope": "177Hf", "quadrupole_coupling_size_MHz": 605, "highest_NQR_line_MHz": 130}, "N1": {"Vzz_1e21_V_per_m2": 0.86, "asymmetry": 0.68, "Vzz_axis": "at 22° to its shortest bond (to Hf)", "isotope": "14N", "quadrupole_coupling_size_MHz": 0.425, "highest_NQR_line_MHz": 0.391}, "N2": {"Vzz_1e21_V_per_m2": 0.98, "asymmetry": 0.69, "Vzz_axis": "at 27° to its shortest bond (to Hf)", "isotope": "14N", "quadrupole_coupling_size_MHz": 0.485, "highest_NQR_line_MHz": 0.447}}}, "ground_state": {"method": "r²SCAN", "program": "dft", "energy_above_hull_meV_per_atom": 21, "magnetic_order": "none"}, "notes_on_the_results": {"notes": ["By Löwdin's projections, N1's p orbital along the axis of Vzz holds 1.39 electrons, and the two across it 1.38 each on average; N2's p orbital along the axis of Vzz holds 1.38 electrons, and the two across it 1.38 each on average. These counts move charge from anions to cations, so they compare only between sites with like neighbours, and to about 0.03 electron. In our tests an imbalance of under 0.2 electron followed the gradient poorly."]}, "run_times": {"this_property": ["r²SCAN single point with electric field gradients (12 atoms, 200 k-points): 70 s on 4 vCPUs (Intel Xeon).", "r²SCAN single point (12 atoms, 200 k-points): 70 s on 4 vCPUs (Intel Xeon).", "Together these used 9.3 vCPU-minutes."]}}